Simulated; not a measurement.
{"material": "amorphous SiO₂/largely crystalline HfO₂ with an oxide layer of 75% Sc and 25% Ag", "family": "dipole layers between amorphous silica and largely crystalline hafnia", "design": {"dopant": "Sc", "codopant": "Ag", "share": 25}, "added_cations_1e14_per_cm2": {"Ag": 1.81, "Sc": 5.44}, "method": "Learned potentials made this structure. NEP89 quenched the two films, and PET-MAD relaxed them, and then, with every mass set to 25 u, melted the middle of the stack at 5000 K, held it at 3200 K for 4.5 ps, cooled it to 1400 K in 9 ps and then to 100 K, and relaxed it. r²SCAN at 500 eV (PAW, Γ point, dipole correction) then relaxed it for up to 12 steps, towards 0.12 eV/Å. Atoms tagged 0 stayed where the potentials put them, and those tagged 2 moved as one body. The undoped stacks' and crystalline oxides' values were calculated beforehand in the DFT code, with the same PAW files. A threshold shift is the vacuum step of a blank, which is the same stack with a layer of HfO₂, less this stack's.", "check_against_measurements": "This method missed its check: for six elements, differences between mean shifts were 0.32 V off, where 0.25 was allowed and predicting no change gives 0.44. That supports a large change's direction, and not its size. The other quantities are unchecked. No measured shift was compared for Ag. Measured with Sc alone, in other stacks: −0.05 V for a whole film of its oxide, with fixed charge taken out (Adachi et al., ECS Transactions 11(4), 157, 2007).", "limits": "There is no silicon channel, gate metal or fixed charge, and the layer was put at the interface by hand. The potentials have no explicit long-range electrostatics. PET-MAD's energies favour large dipoles more than r²SCAN's do, so it probably exaggerates differences between layers. The slab's free faces can set its gap. The melt's height is fixed by an assumed volume for each oxide, which the added thickness mostly repeats.", "note": "This is one small glass. Its step scatters from glass to glass by 0.6 to 1.2 V, depending on the layer, so only the mean of many is a prediction. A state's shares are as the DFT code divides it among the atoms, and another division would give other shares.", "zero_of_the_shifts": "The blank only adds HfO₂ to HfO₂, which should shift nothing, yet its vacuum step lies 0.26 ± 0.05 V from that of the stack with no layer, for an unknown cause. So the zero of these shifts is unsure by about that much, and those from the blank were mostly more negative than the measured ones.", "threshold_shift_of_all_cells_V": {"mean": -0.388, "standard_error": 0.074, "cells": 125, "mean_from_the_stack_with_no_layer": -0.122}, "r2SCAN": {"vacuum_step_hafnia_less_silica_eV": -1.714, "slab_gap_eV": 3.508, "highest_filled_state_shares": {"O": 0.52, "Si": 0.0, "Hf": 0.03, "Ag": 0.44, "Sc": 0.01}, "lowest_empty_state_shares": {"O": 0.43, "Si": 0.0, "Hf": 0.2, "Ag": 0.15, "Sc": 0.21}, "threshold_shift_V": 0.362, "largest_force_left_eV_per_angstrom": 0.299, "dopants": {"Ag": {"effective_coordination_number": 3.98, "oxygen_bond_angstrom": 2.437, "share_of_its_oxygens_on_Si": 0.4, "share_of_its_oxygens_on_Hf": 0.6}, "Sc": {"effective_coordination_number": 4.8, "oxygen_bond_angstrom": 2.059, "share_of_its_oxygens_on_Si": 0.42, "share_of_its_oxygens_on_Hf": 0.62}}, "Si_O_Si_bridges": 43, "oxygens_on_one_Si": 10, "O_O_bonds": 0}, "structure_from_the_learned_potentials": {"cell_angstrom": [10.5, 10.5, 28.0], "elements": "O O O O Si O O Si O Si O Si O O O O O Si Si O O Si Si Si O Si O O O Si O O O Si Si O O O Si O Si O O Si O Si O O Si O O O O O Si O O O O O O Si O Si Si O O O Si O O Si O O Hf O O O O O Hf O Hf Hf O O O Hf Hf O Hf Hf O O Hf Hf O O O O O O O O O Hf O O Hf Hf O O O O O O O Hf O O O Hf Hf Hf O Hf Hf O O O Hf O O O Hf O O O Hf O Hf O Hf O Ag O Ag Sc Sc O O Sc O O O O O O Sc O Sc Sc", "tags": "111010101100111010101010011111110101000001110000000000011001110011110001112212122212112122222111111122121221212212112121112111222212211221112122111111111111111111", "positions_angstrom": [[1.933, 1.982, 11.838], [7.714, 7.897, 9.772], [9.77, 1.603, 11.786], [5.884, 2.443, 5.3], [0.722, 1.108, 11.236], [0.564, 1.267, 5.214], [7.661, 2.781, 12.106], [8.22, 1.629, 8.1], [9.032, 5.925, 8.791], [3.094, 5.862, 10.015], [4.979, 0.571, 7.065], [3.121, 4.092, 7.482], [5.198, 9.024, 11.155], [0.826, 10.097, 11.82], [9.156, 6.422, 11.355], [8.508, 2.124, 5.06], [8.963, 9.072, 11.762], [9.2, 8.319, 5.677], [2.673, 7.804, 8.177], [8.0, 7.351, 5.071], [5.702, 0.72, 9.804], [5.835, 0.018, 8.318], [8.188, 7.716, 11.368], [1.862, 1.843, 8.577], [3.276, 1.653, 5.431], [4.705, 8.359, 9.765], [8.319, 1.951, 9.647], [3.426, 4.683, 8.958], [7.223, 4.858, 10.411], [8.78, 5.296, 10.247], [9.673, 3.975, 10.588], [1.999, 6.711, 9.148], [7.012, 6.582, 7.348], [6.38, 6.354, 13.556], [3.934, 6.487, 5.969], [3.261, 8.937, 9.188], [9.583, 1.3, 7.296], [5.411, 6.386, 5.275], [4.66, 1.943, 6.249], [0.157, 7.94, 5.028], [6.974, 6.236, 5.746], [9.723, 10.27, 14.019], [3.163, 1.942, 9.573], [8.813, 2.67, 10.98], [1.915, 0.639, 7.485], [9.534, 1.0, 5.693], [1.792, 3.168, 7.614], [2.84, 7.321, 5.11], [8.152, 7.243, 8.308], [7.395, 0.229, 7.912], [2.162, 9.77, 5.224], [4.149, 7.168, 7.411], [7.429, 4.682, 5.428], [3.195, 5.057, 6.194], [1.643, 8.293, 5.607], [6.742, 0.33, 12.409], [4.475, 6.793, 10.084], [9.048, 9.944, 5.426], [7.467, 2.858, 7.342], [7.098, 7.428, 12.558], [4.298, 3.293, 11.722], [5.601, 0.098, 11.335], [4.41, 3.12, 7.338], [1.981, 0.748, 5.84], [3.422, 2.06, 11.18], [0.684, 1.4, 9.635], [5.666, 8.933, 8.571], [4.146, 0.726, 11.813], [7.337, 3.072, 5.734], [9.196, 7.953, 7.28], [1.437, 8.235, 7.204], [10.219, 9.28, 12.787], [7.529, 3.334, 19.309], [9.378, 2.739, 14.348], [2.234, 0.553, 22.544], [0.481, 6.952, 22.969], [7.12, 1.905, 15.174], [2.237, 9.8, 20.96], [7.65, 8.813, 19.162], [5.734, 9.807, 20.957], [9.233, 0.554, 22.542], [5.734, 7.28, 21.158], [9.182, 4.317, 18.685], [5.734, 0.557, 22.541], [5.175, 5.647, 12.708], [4.25, 0.197, 17.955], [5.734, 2.03, 21.151], [5.945, 0.964, 16.528], [7.485, 8.394, 21.44], [7.484, 4.512, 22.914], [5.733, 5.806, 22.546], [0.485, 3.139, 21.442], [3.985, 4.511, 22.917], [1.413, 1.442, 15.827], [7.891, 3.804, 15.39], [0.468, 3.403, 15.353], [9.516, 10.217, 17.638], [1.614, 6.127, 18.376], [10.404, 8.045, 16.37], [0.411, 8.34, 19.34], [0.484, 4.509, 22.914], [9.234, 7.275, 21.148], [9.405, 3.516, 16.856], [7.487, 6.954, 22.968], [6.849, 4.495, 16.942], [7.485, 3.144, 21.44], [2.234, 7.272, 21.154], [2.835, 6.235, 14.612], [3.983, 8.392, 21.444], [9.434, 8.06, 18.069], [7.484, 9.762, 22.916], [0.482, 9.759, 22.911], [4.434, 4.161, 14.985], [2.234, 2.022, 21.153], [6.813, 0.749, 18.403], [4.945, 2.596, 17.078], [3.982, 6.952, 22.972], [5.635, 3.888, 18.458], [9.235, 2.026, 21.153], [7.328, 5.029, 13.865], [2.119, 3.678, 16.867], [3.306, 2.579, 15.614], [3.983, 3.143, 21.442], [4.332, 5.975, 15.92], [4.289, 5.273, 17.896], [2.294, 7.936, 18.585], [2.233, 5.803, 22.546], [5.733, 4.558, 20.959], [3.983, 1.702, 22.968], [3.985, 9.761, 22.918], [3.535, 9.578, 16.271], [7.483, 1.704, 22.966], [9.231, 9.803, 20.958], [2.039, 9.225, 14.977], [5.668, 9.488, 18.731], [9.235, 4.552, 20.956], [0.484, 1.701, 22.972], [0.49, 3.48, 19.277], [2.328, 4.356, 18.716], [8.914, 6.185, 18.332], [9.234, 5.805, 22.54], [5.805, 9.383, 16.67], [0.485, 8.389, 21.44], [2.236, 4.551, 20.961], [2.42, 0.986, 19.027], [0.063, 5.281, 15.074], [2.967, 9.81, 13.117], [6.168, 4.121, 11.829], [8.583, 0.317, 19.159], [0.301, 7.898, 13.273], [5.796, 6.916, 14.95], [3.265, 4.81, 13.166], [1.925, 9.657, 17.531], [3.894, 3.186, 19.385], [4.293, 0.778, 15.276], [2.564, 5.445, 11.441], [2.137, 3.37, 14.146], [4.107, 8.323, 19.374], [8.264, 1.196, 13.457], [3.479, 7.65, 16.865], [0.946, 7.035, 14.881], [0.472, 10.165, 15.974]]}, "structure_after_r2SCAN": {"cell_angstrom": [10.5, 10.5, 28.0], "elements": "O O O O Si O O Si O Si O Si O O O O O Si Si O O Si Si Si O Si O O O Si O O O Si Si O O O Si O Si O O Si O Si O O Si O O O O O Si O O O O O O Si O Si Si O O O Si O O Si O O Hf O O O O O Hf O Hf Hf O O O Hf Hf O Hf Hf O O Hf Hf O O O O O O O O O Hf O O Hf Hf O O O O O O O Hf O O O Hf Hf Hf O Hf Hf O O O Hf O O O Hf O O O Hf O Hf O Hf O Ag O Ag Sc Sc O O Sc O O O O O O Sc O Sc Sc", "tags": "111010101100111010101010011111110101000001110000000000011001110011110001112212122212112122222111111122121221212212112121112111222212211221112122111111111111111111", "positions_angstrom": [[1.929, 2.112, 11.805], [7.738, 7.97, 9.724], [9.788, 1.637, 11.748], [5.884, 2.443, 5.3], [0.759, 1.186, 11.214], [0.564, 1.267, 5.214], [7.672, 2.832, 12.07], [8.22, 1.629, 8.1], [9.037, 5.94, 8.797], [3.057, 5.892, 9.962], [4.979, 0.571, 7.065], [3.121, 4.092, 7.482], [5.011, 9.104, 11.206], [0.931, 10.169, 11.75], [9.178, 6.504, 11.339], [8.508, 2.124, 5.06], [9.066, 9.153, 11.656], [9.2, 8.319, 5.677], [2.675, 7.812, 8.151], [8.0, 7.351, 5.071], [5.704, 0.72, 9.8], [5.835, 0.018, 8.318], [8.245, 7.824, 11.291], [1.862, 1.843, 8.577], [3.276, 1.653, 5.431], [4.638, 8.412, 9.781], [8.331, 1.985, 9.634], [3.429, 4.69, 8.956], [7.231, 4.937, 10.438], [8.79, 5.348, 10.266], [9.682, 4.029, 10.602], [1.97, 6.71, 9.079], [7.012, 6.582, 7.348], [6.355, 6.538, 13.368], [3.934, 6.487, 5.969], [3.209, 8.965, 9.168], [9.583, 1.3, 7.296], [5.411, 6.386, 5.275], [4.66, 1.943, 6.249], [0.157, 7.94, 5.028], [6.974, 6.236, 5.746], [9.803, 10.332, 13.914], [3.167, 1.947, 9.57], [8.83, 2.711, 10.954], [1.915, 0.639, 7.485], [9.534, 1.0, 5.693], [1.792, 3.168, 7.614], [2.84, 7.321, 5.11], [8.152, 7.243, 8.308], [7.395, 0.229, 7.912], [2.162, 9.77, 5.224], [4.149, 7.168, 7.411], [7.429, 4.682, 5.428], [3.195, 5.057, 6.194], [1.643, 8.293, 5.607], [6.766, 0.329, 12.373], [4.413, 6.845, 10.073], [9.048, 9.944, 5.426], [7.467, 2.858, 7.342], [7.113, 7.63, 12.443], [4.265, 3.455, 11.662], [5.563, 0.168, 11.351], [4.41, 3.12, 7.338], [1.981, 0.748, 5.84], [3.428, 2.161, 11.17], [0.671, 1.45, 9.615], [5.641, 8.944, 8.614], [4.196, 0.904, 11.852], [7.337, 3.072, 5.734], [9.196, 7.953, 7.28], [1.437, 8.235, 7.204], [10.31, 9.367, 12.68], [7.664, 3.61, 19.078], [9.551, 2.755, 14.187], [2.393, 0.876, 22.277], [0.641, 7.275, 22.701], [7.287, 2.181, 14.967], [2.397, 10.123, 20.693], [7.801, 9.096, 18.903], [5.894, 10.13, 20.69], [9.392, 0.878, 22.275], [5.894, 7.603, 20.89], [9.328, 4.532, 18.44], [5.893, 0.88, 22.274], [5.137, 5.867, 12.527], [4.383, 0.508, 17.697], [5.893, 2.353, 20.884], [6.102, 1.26, 16.258], [7.644, 8.717, 21.173], [7.644, 4.835, 22.646], [5.893, 6.13, 22.278], [0.645, 3.463, 21.175], [4.145, 4.834, 22.65], [1.555, 1.631, 15.699], [8.212, 4.137, 15.133], [0.564, 3.366, 15.255], [9.655, 10.417, 17.352], [1.819, 6.421, 18.033], [10.54, 8.201, 16.147], [0.56, 8.602, 19.075], [0.643, 4.833, 22.646], [9.394, 7.598, 20.88], [9.571, 3.489, 16.765], [7.646, 7.277, 22.7], [7.134, 4.735, 16.7], [7.644, 3.467, 21.172], [2.393, 7.596, 20.887], [2.67, 6.394, 14.504], [4.142, 8.715, 21.177], [9.552, 8.296, 17.856], [7.644, 10.085, 22.648], [0.642, 10.082, 22.644], [4.486, 4.449, 14.762], [2.394, 2.346, 20.886], [6.968, 1.041, 18.134], [5.113, 2.903, 16.825], [4.141, 7.276, 22.705], [5.825, 4.188, 18.168], [9.395, 2.349, 20.886], [7.286, 5.187, 13.614], [2.242, 3.922, 16.677], [3.466, 2.855, 15.43], [4.143, 3.466, 21.175], [4.29, 6.264, 15.719], [4.467, 5.575, 17.637], [2.449, 8.247, 18.309], [2.393, 6.126, 22.279], [5.893, 4.881, 20.692], [4.143, 2.026, 22.701], [4.145, 10.084, 22.65], [3.658, 9.902, 15.96], [7.642, 2.027, 22.699], [9.391, 10.126, 20.69], [2.222, 9.607, 14.653], [5.798, 9.8, 18.44], [9.394, 4.876, 20.689], [0.643, 2.024, 22.704], [0.669, 3.782, 19.048], [2.492, 4.657, 18.495], [9.11, 6.403, 18.055], [9.393, 6.129, 22.273], [5.947, 9.686, 16.396], [0.644, 8.712, 21.172], [2.396, 4.875, 20.694], [2.475, 1.296, 18.701], [-0.392, 5.243, 14.949], [3.041, 8.943, 12.711], [6.181, 4.214, 11.857], [8.74, 0.603, 18.851], [0.405, 7.979, 13.169], [5.793, 7.127, 14.76], [3.258, 4.984, 13.024], [2.058, 9.93, 17.251], [4.072, 3.505, 19.121], [4.444, 1.1, 15.032], [2.434, 5.564, 11.374], [2.165, 3.588, 14.016], [4.254, 8.628, 19.108], [8.296, 1.27, 13.384], [3.626, 7.987, 16.596], [0.717, 6.918, 14.76], [0.607, 10.301, 15.698]]}, "run_times": ["melt and quench of 2 cells with the learned potential PET-MAD, 64 runs (162 atoms): 1,986 to 4,595 s each on 4 vCPUs (AMD EPYC, Intel Xeon).", "r²SCAN relaxation, 125 runs (162 atoms): 136 to 668 s each on 16 vCPUs (AMD EPYC, Intel Xeon).", "HSE06 single point, 4 runs (162 atoms): 524 to 683 s each on 16 vCPUs (AMD EPYC)."]}